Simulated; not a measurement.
{"formula": "LaZnSbO", "space_group": "P4/nmm", "property": "pair of antisites", "of": {"defect": "Sb and Zn on each other's sites", "charge": 0}, "method": {"name": "r²SCAN supercell, relaxed in a fixed cell", "program": "dft", "known_error": "It wasn't checked against measurement; in our tests larger cells changed it by up to 0.52 eV, and may change it by more where the two atoms aren't neighbours or leave their sites."}, "notes": ["Two nearby atoms of unlike elements, from among La, Sb and Zn, were exchanged in a supercell of 64 atoms that repeats every 12.0 Å, and all atoms were relaxed in the fixed cell.", "Only the neutral defect was calculated, though in a crystal with a gap a charged one may cost less.", "The values leave out spin–orbit coupling.", "The remaining notes are on the crystal's structure and ground state.", "With spin–orbit coupling a gap in r²SCAN is usually too narrow, so it needn't be nearer the real one than the gap without."], "caution": "The crystal's structure or ground state is in some doubt; see the notes after the results.", "structure": {"origin_choice": 2, "cell": {"a": 4.228, "c": 9.602}, "sites": [["La", "2c", 0.25, 0.25, 0.3796], ["Zn", "2a", 0.75, 0.25, 0], ["Sb", "2c", 0.25, 0.25, 0.8226], ["O", "2b", 0.75, 0.25, 0.5]], "relaxed_in": "r²SCAN", "starting_structure": "a calculated one from the Materials Project"}, "values": {"energy_to_exchange_two_nearby_atoms_eV": 4.39}, "ground_state": {"method": "r²SCAN", "program": "dft", "energy_above_hull_meV_per_atom": 0, "magnetic_order": "none"}, "notes_on_the_results": {"notes": ["The cheapest pair that stays exchanged is Sb–Zn (5.02 Å), whose exchange takes 4.39 eV.", "The mean distance to the atoms that were nearest to each site goes from 2.71 to 2.57 Å with Zn on Sb's site (4 Zn) and from 2.85 to 3.03 Å with Sb on Zn's site (4 Zn and 4 Sb, which end at 2.86 to 3.26 Å). The only distance that shortens by 0.4 Å or more, to under 3.6 Å, is Zn–Zn, from 2.99 to 2.57 Å.", "The crystal's gap in r²SCAN is 0.20 eV, and the swap leaves 2.0 electrons in it, about 0.1 eV above the valence band (from −0.1 to 0.5 eV in this cell), and 0.4 empty states in it, about 0.1 eV above the valence band (from −0.1 to 0.4 eV in this cell). In so small a cell, the swap's energy can lie 0.5 eV from a lone one's.", "The final run's finer k-points raised the swap's energy by 0.14 eV, which is included. A learned potential (PET-OMat) gave DFT its first guesses, and found no other low minimum by pushing the atoms around this pair, leaving aside any in which it goes back. Also relaxed: La–Zn (4.21 Å), 1.06 eV higher; La–Sb (3.56 Å), 2.69 eV higher. Sb–Zn (2.71 Å) doesn't count, since on relaxing one of the two atoms goes back to its own site, or to another site of its element, or a like atom takes the site that it left. Sb–Zn (2.71 Å) went back only after a shake, which took it from 3.19 to 2.36 eV on the relaxation's k-points. But the exchange of Sb–Zn (2.71 Å) then leaves another defect, with an atom of Zn 2.1 Å from the nearest Zn site. That takes only about 2.4 eV, on the relaxation's k-points and with no further check, so the crystal may disorder more easily than its swap suggests.", "The remaining notes are on the crystal's structure and ground state.", "In r²SCAN, a gap as narrow as this crystal's is often half the real one, or less."]}, "run_times": {"this_property": ["The learned potential PET-OMat, relaxations of a supercell with an antisite pair, 2 runs (64 atoms): 46 s (1 defect position) and 56 s (3 defect positions) on 16 vCPUs (AMD EPYC).", "r²SCAN relaxation in a fixed cell, 5 runs (64 atoms, 2×2×2 k-mesh): from 33 s (6 steps) to 77 s (7 steps) on 16 vCPUs (AMD EPYC), summing to 4.4 min.", "r²SCAN single point, 9 runs (64 atoms): from 38 s (2×2×2 k-mesh, spin-polarised) to 75 s (32 k-points) on 16 vCPUs (AMD EPYC), summing to 7.7 min.", "r²SCAN single point (8 atoms, 64 k-points): 8 s on 4 vCPUs (Intel Xeon).", "r²SCAN relaxation in a fixed cell, 3 runs (64 atoms, 2×2×2 k-mesh): from 2.8 min (11 steps) to 12 min (28 steps) on 16 vCPUs (Intel Xeon), summing to 18 min.", "r²SCAN relaxation in a fixed cell (64 atoms, 2×2×2 k-mesh, 5 steps): 3.3 min on 4 vCPUs (Intel Xeon).", "r²SCAN single point, 7 runs (64 atoms): from 4.7 min to 9.1 min (both of those: 2×2×2 k-mesh, spin-polarised) on 4 vCPUs (Intel Xeon), summing to 43 min.", "The learned potential PET-OMat, relaxations of a supercell with an antisite pair, after pushes and from DFT's structure (64 atoms): 93 s on 4 vCPUs (AMD EPYC).", "Together these used 12 vCPU-hours.", "Its runs, timed or not, include those on the perfect crystal."]}}